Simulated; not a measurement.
{"film": "amorphous InGaZnO₄", "defect": "two H in an oxygen vacancy", "method": "Plane-wave PAW DFT in VASP 6.6.1, with the potentials In_d, Ga_d_GW, Zn, O and H, at 450 eV, in a periodic amorphous cell of about 72 metal atoms, made self-consistent at the one k-point (¼, ¼, ¼). Each run begins with a rough one in PBEsol, which in a charged cell gives a BRMIX warning, as it starts from neutral atoms. Every run is a single point at a structure that r²SCAN relaxed in our DFT code, in a cell that a learned potential had quenched. A defect's structure is a minimum from a search about one site. It needn't be the lowest there, nor its charge the stable one. The cell has one defect for about 100 O, and a uniform background cancels any charge. Its O are matched to the perfect film's by the least movement, which also names any vacant site, and a distance from the defect is from the nearest of that site and its H. r²SCAN and LAK are meta-GGAs, and HSE06 is a screened hybrid. A hyperfine coupling, as ESR or ENDOR sees it, is between the cell's one unpaired electron and a nucleus, with the atoms at rest, scalar relativity and no spin–orbit coupling. It has an isotropic (Fermi contact) part and a dipolar one, and its principal values include both. The core's polarisation is included for O, and left out for the metals. The nuclear g-factors are 5.586 for ¹H, −0.758 for ¹⁷O, 1.231 for ¹¹⁵In, 1.344 for ⁶⁹Ga and 0.350 for ⁶⁷Zn, from PySCF's table. An atom's spin is that within its own sphere, so the atoms' spins add up to less than one, and H's small sphere holds only about 37% of a neutral H atom's. The spread is the share of the atoms over which the spin lies, by the participation ratio of their spins' sizes. The pattern's standard deviation is that in field of all the ESR lines together, resolved splittings included, from the couplings of all the cell's In, Ga and H, taken as those isotopes, over all directions, at a g of 2 and in a much greater field. It isn't one line's width, and where one nucleus gives most of it, ESR may see separate lines. In, Ga and Zn count as bonded to O within 2.65, 2.35 and 2.5 Å, and to H within 2.45, 2.2 and 2.25, and H to O within 1.3.", "film's_making": "The film is modelled by 8 cubic, periodic and stoichiometric cells of 168 atoms, with no surface and no hydrogen of their own. A learned potential cooled each from a melt, at 10 K/ps from 1,900 to 700 K, at no pressure. r²SCAN relaxed the cells to zero pressure, though a cube keeps a shear stress of about 1 GPa, and aged them: it put a vacancy (neutral, and +2) or a proton at each O, or a hydride beside each metal atom, relaxed, undid that and relaxed again, and kept any form that was over 0.04 eV lower with no O–O or metal–metal bond. A wider search can still find lower ones. A sputtered or ALD film isn't made so, and its structure may differ.", "known_errors": "Such a form is almost never the stable one, and many sites have none. Of about 2,100, 99% lay over the mean of the two neighbouring charges in HSE06, and a neutral H atom by 1.7 to 3.2 eV. In eight small radicals in r²SCAN, each element's largest principal values were on average within 3% of those of PySCF with all electrons. In another, whose spin lies in a p orbital of O, r²SCAN's isotropic part there was 50% too large, and HSE06's 4%. At a Zn with spin in its d shell, the core's term that is left out can exceed the isotropic coupling. In six defects' cells in r²SCAN, four k-points moved the largest isotropic coupling by at most 3%, though in three the gap closed, so a larger cell, which wasn't tried, might not hold the electron so. LAK's and HSE06's values are at r²SCAN's structure, and would differ at their own. No second code has repeated a film.", "lab_check": "Against the largest principal values at ten nuclei, of interstitial Zn in ZnSe, H in CaF₂, muonium in MgO and the radicals ZnH, GaO and InO, HSE06's median miss was 5%, with eight within 30%, which passes our bars of 15% and three quarters. r²SCAN's was 5%, and LAK's 6%. But the only Ga and In among them, in GaO and InO, were 46 and 68% too small in HSE06, 30 and 44% in r²SCAN, and 10 and 12% in LAK. We found no measured coupling of a vacancy, or in a film.", "series": "Hyperfine couplings: pairs of H in oxygen vacancies in amorphous InGaZnO₄", "cell": {"name": "cell 6, site 119", "atoms_with_no_defect": "In24 Ga24 Zn24 O96", "side_Å": 12.75, "film's_density_g/cm³": 5.84}, "charge": "+1", "hydrogen_is": "two H on metals", "metals_about_the_vacant_site_in_the_perfect_film": "In3Zn", "about_this_form": ["This form is a minimum in r²SCAN, but not in HSE06. Relaxing it in HSE06 in our DFT code led to another structure, with a move of 2.3 Å and a formation energy about 0.6 eV lower. All values here, HSE06's included, are at r²SCAN's structure."], "electrons": "one fewer than O²⁻, OH⁻, H⁻ and H₂ need, as with a neutral H atom or a hole on O", "energy_over_the_mean_of_the_two_neighbouring_charges'_forms_in_HSE06_in_dft,_which_is_positive_if_this_form_is_never_the_stable_one_eV": 2.37, "spin's_spread": {"r²SCAN": 0.051, "LAK": 0.051, "HSE06": 0.044}, "atom_with_the_most_spin_in_its_sphere": {"r²SCAN": "H 167", "LAK": "H 167", "HSE06": "H 167"}, "nuclei,_which_are_any_H_and_the_atoms_with_the_most_spin_or_contact_density": [{"nucleus": "¹H of atom 167", "neighbours_(and_how_many_O_each_metal_has)": "Zn at 1.65 Å (3 O), In at 2.02 Å (5 O); nearest O at 2.51 and 2.53 Å; H at 1.91 Å", "spin_in_s,_p_and_d": {"r²SCAN": "0.163 0.000 0.000", "LAK": "0.165 0.000 0.000", "HSE06": "0.176 0.000 0.000"}, "isotropic_coupling_MHz": {"r²SCAN": 639, "LAK": 643, "HSE06": 677}, "principal_values_MHz": {"r²SCAN": [637, 638, 643], "LAK": [640, 642, 647], "HSE06": [674, 676, 681]}}, {"nucleus": "¹H of atom 168", "neighbours_(and_how_many_O_each_metal_has)": "Zn at 1.75 Å (3 O), In at 2.13 Å (5 O); nearest O at 2.59 and 2.70 Å; H at 1.91 Å", "spin_in_s,_p_and_d": {"r²SCAN": "0.136 0.000 0.000", "LAK": "0.136 0.000 0.000", "HSE06": "0.144 0.000 0.000"}, "isotropic_coupling_MHz": {"r²SCAN": 528, "LAK": 526, "HSE06": 551}, "principal_values_MHz": {"r²SCAN": [526, 528, 531], "LAK": [524, 526, 529], "HSE06": [549, 551, 553]}}, {"nucleus": "⁶⁷Zn of atom 52", "neighbours": "O at 1.92, 1.97 and 1.98 Å; H at 1.65 and 1.75 Å; nearest metal Zn at 2.95 Å", "from_the_defect_Å": 1.65, "in_the_perfect_film": "O at 1.90, 1.91, 1.96 and 2.01 Å; nearest metal Ga at 2.93 Å", "moved_from_there_Å": 0.19, "spin_in_s,_p_and_d": {"r²SCAN": "-0.014 -0.003 0.087", "LAK": "-0.016 -0.007 0.094", "HSE06": "-0.015 0.000 0.078"}, "isotropic_coupling_MHz": {"r²SCAN": -65.9, "LAK": -67.7, "HSE06": -66.2}, "principal_values_MHz": {"r²SCAN": [-54.0, -59.6, -84.3], "LAK": [-55.1, -60.9, -87.2], "HSE06": [-54.7, -60.3, -83.5]}}, {"nucleus": "¹⁷O of atom 126", "neighbours_(and_how_many_O_each_metal_has)": "Ga at 2.03 Å (5 O), Ga at 2.07 Å (5 O), In at 2.08 Å (5 O), In at 2.20 Å (6 O)", "from_the_defect_Å": 2.53, "in_the_perfect_film": "Ga at 2.04 Å (5 O), Ga at 2.08 Å (5 O), In at 2.09 Å (6 O), In at 2.20 Å (6 O)", "moved_from_there_Å": 0.08, "spin_in_s,_p_and_d": {"r²SCAN": "0.002 0.054 0.000", "LAK": "0.002 0.056 0.000", "HSE06": "0.002 0.052 0.000"}, "isotropic_coupling_MHz": {"r²SCAN": -13.8, "HSE06": -12.0}, "principal_values_MHz": {"r²SCAN": [-3.2, -3.3, -35.0], "LAK": [-6.4, -6.5, -37.4], "HSE06": [-1.8, -1.9, -32.3]}}, {"nucleus": "¹⁷O of atom 106", "neighbours_(and_how_many_O_each_metal_has)": "Ga at 1.82 Å (4 O), Zn at 1.90 Å (4 O), Zn at 1.92 Å (3 O)", "from_the_defect_Å": 2.51, "in_the_perfect_film": "Ga at 1.83 Å (4 O), Zn at 1.90 Å (4 O), Zn at 1.93 Å (4 O)", "moved_from_there_Å": 0.15, "spin_in_s,_p_and_d": {"r²SCAN": "0.003 0.051 0.000", "LAK": "0.003 0.056 0.000", "HSE06": "0.004 0.047 0.000"}, "isotropic_coupling_MHz": {"r²SCAN": -28.9, "LAK": -31.0, "HSE06": -27.5}, "principal_values_MHz": {"r²SCAN": [-18.7, -19.0, -49.1], "LAK": [-20.5, -21.0, -51.5], "HSE06": [-18.1, -18.4, -46.1]}}, {"nucleus": "¹¹⁵In of atom 3", "neighbours": "O at 2.04, 2.11, 2.16, 2.24 and 2.26 Å; H at 2.13 Å; nearest metal Zn at 3.04 Å", "from_the_defect_Å": 2.13, "in_the_perfect_film": "O at 2.07, 2.16, 2.16, 2.23, 2.27 and 2.28 Å; nearest metal Zn at 3.02 Å", "moved_from_there_Å": 0.16, "spin_in_s,_p_and_d": {"r²SCAN": "0.001 0.007 0.011", "LAK": "0.001 0.007 0.011", "HSE06": "0.001 0.007 0.011"}, "isotropic_coupling_MHz": {"r²SCAN": 18.8, "LAK": 9.5, "HSE06": 7.1}, "principal_values_MHz": {"r²SCAN": [2.6, 8.0, 45.9], "LAK": [-1.9, -6.4, 36.9], "HSE06": [-5.5, -9.5, 36.1]}}, {"nucleus": "¹¹⁵In of atom 14", "neighbours": "O at 2.08, 2.09, 2.11, 2.17 and 2.28 Å; H at 2.02 Å; nearest metal Ga at 2.99 Å", "from_the_defect_Å": 2.02, "in_the_perfect_film": "O at 2.09, 2.12, 2.13, 2.16, 2.23 and 2.34 Å; nearest metal Ga at 3.05 Å", "moved_from_there_Å": 0.16, "spin_in_s,_p_and_d": {"r²SCAN": "-0.004 0.003 0.011", "LAK": "-0.004 0.003 0.010", "HSE06": "-0.005 0.004 0.011"}, "isotropic_coupling_MHz": {"r²SCAN": -125, "LAK": -108, "HSE06": -139}, "principal_values_MHz": {"r²SCAN": [-101, -135, -139], "LAK": [-83, -118, -122], "HSE06": [-111, -150, -154]}}, {"nucleus": "⁶⁷Zn of atom 60", "neighbours": "O at 1.90, 1.91, 1.99 and 2.03 Å; nearest metal Zn at 2.86 Å", "from_the_defect_Å": 4.37, "in_the_perfect_film": "O at 1.91, 1.93, 1.98 and 2.03 Å; nearest metal Zn at 2.92 Å", "moved_from_there_Å": 0.05, "spin_in_s,_p_and_d": {"r²SCAN": "0.001 0.003 0.004", "LAK": "0.001 0.003 0.004", "HSE06": "0.001 0.002 0.002"}, "isotropic_coupling_MHz": {"r²SCAN": 6.5, "LAK": 6.0, "HSE06": 5.2}, "principal_values_MHz": {"r²SCAN": [5.3, 5.7, 8.3], "LAK": [4.8, 5.3, 8.0], "HSE06": [4.4, 4.6, 6.6]}}, {"nucleus": "¹¹⁵In of atom 1", "neighbours": "O at 2.08, 2.08, 2.09, 2.12 and 2.28 Å; nearest metal Ga at 3.00 Å", "from_the_defect_Å": 2.53, "in_the_perfect_film": "O at 2.08, 2.12, 2.13, 2.15, 2.29 and 2.40 Å; nearest metal Zn at 2.97 Å", "moved_from_there_Å": 0.23, "spin_in_s,_p_and_d": {"r²SCAN": "-0.001 0.000 0.001", "LAK": "-0.001 -0.001 0.001", "HSE06": "-0.001 0.000 0.001"}, "isotropic_coupling_MHz": {"r²SCAN": -24.1, "LAK": -27.7, "HSE06": -25.8}, "principal_values_MHz": {"r²SCAN": [-20.6, -25.5, -26.2], "LAK": [-24.2, -29.0, -29.8], "HSE06": [-22.0, -27.3, -28.0]}}], "ESR_pattern's_standard_deviation_mT": {"whole": {"r²SCAN": 20.1, "LAK": 19.1, "HSE06": 21.6}, "without_the_nucleus_that_adds_most": {"r²SCAN": 15.4, "LAK": 15.2, "HSE06": 16.1}}, "run_times": ["r²SCAN single point with spin, and hyperfine couplings, in VASP (169 atoms): 1,853 s on 16 vCPUs (Intel Xeon).", "LAK single point with spin, and hyperfine couplings, in VASP (169 atoms): 1,575 s on 16 vCPUs (Intel Xeon).", "HSE06 single point with spin, and hyperfine couplings, in VASP (169 atoms): 4,089 s on 32 vCPUs (AMD EPYC)."]}